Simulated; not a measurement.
{"formula": "SrRh(BO3)2", "space_group": "R-3", "property": "electric field gradients and quadrupole couplings", "method": {"name": "r²SCAN", "program": "dft", "known_error": "In our tests on 74 crystals, none a known magnet or with a U, 83 quadrupole couplings lay typically 10% from the measured ones, but small ones can be far off, and in four salts with nearly degenerate d orbitals Fe's Mössbauer splittings were mostly 1.6 to 3 times too large."}, "notes": ["The gradients are for atoms at rest. Vzz is the tensor's principal value of largest size. A coupling is the size of eQVzz/h, for the isotope's tabulated quadrupole moment Q (Stone, IAEA, INDC(NDS)-0833, 2021).", "The gradients are those of the magnetic state, whose order, uneven filling of the orbitals or slight distortion can give a site a gradient or an asymmetry that the structure's symmetry forbids. Where it makes a site's atoms differ, the largest is given. An NQR line leaves out the hyperfine field of that order, which would split it.", "The remaining notes are on the crystal's structure and ground state.", "Without a U, r²SCAN can turn an insulating oxide or halide with moments into a metal.", "r²SCAN can give a metal moments that are too large, or that the real one lacks, and can choose the wrong order."], "caution": "Some of these results are doubtful; see the notes after them.", "structure": {"cell": {"a": 4.868, "c": 16.628}, "sites": [["Sr", "3a", 0, 0, 0], ["Rh", "3b", 0, 0, 0.5], ["B", "6c", 0, 0, 0.2306], ["O", "18f", 0.0326, 0.4074, 0.902]], "relaxed_in": "r²SCAN", "starting_structure": "a calculated one from the Alexandria database"}, "values": {"sites": {"Sr": {"Vzz_1e21_V_per_m2": -7.53, "asymmetry": 0.0, "isotope": "87Sr", "quadrupole_coupling_size_MHz": 55.5, "highest_NQR_line_MHz": 9.25}, "Rh": {"Vzz_1e21_V_per_m2": 13.8, "asymmetry": 0.0}, "B": {"Vzz_1e21_V_per_m2": 2.72, "asymmetry": 0.0, "Vzz_axis": "along c", "isotope": "11B", "quadrupole_coupling_size_MHz": 2.67, "highest_NQR_line_MHz": 1.34}, "O": {"Vzz_1e21_V_per_m2": 8.54, "asymmetry": 0.75, "isotope": "17O", "quadrupole_coupling_size_MHz": 5.28, "highest_NQR_line_MHz": 1.46}}}, "ground_state": {"method": "r²SCAN", "program": "dft", "energy_above_hull_meV_per_atom": 88, "magnetic_order": "ferromagnetic", "kind_of_order_is_decided_in_this_method": false}, "notes_on_the_results": {"notes": ["By Löwdin's projections, B's p orbital along the axis of Vzz holds 0.52 electrons, and the two across it 0.64 each on average. These counts move charge from anions to cations, so they compare only between sites with like neighbours, and to about 0.03 electron. In our tests an imbalance of under 0.2 electron followed the gradient poorly.", "At Sr, Rh and O, a coarser mesh of k-points may change the gradient by up to a quarter, or by 0.04 × 10²¹ V/m² where it is small.", "The remaining notes are on the crystal's structure and ground state.", "The magnetic order is undecided, since the lowest states are too close to rank with confidence.", "The Rh ions lie on a symmetry axis and, by a rough count from the net moment, may have their d level partly filled. Uniform strains that split it led to no clearly lower state, but no run started from a Jahn–Teller distortion that alternates from ion to ion. So r²SCAN could have missed a gap that needs such a distortion, or an order of the orbitals or charges.", "The ground state leaves out spin–orbit coupling, which is strong on Rh, and can change or remove the moments, and with them the order and any gap."]}, "run_times": {"this_property": ["r²SCAN single point with electric field gradients, 2 runs (10 atoms, spin-polarised): 45 s (2,000 k-points) and 89 s (4,500 k-points) on 16 vCPUs (AMD EPYC).", "r²SCAN single point (10 atoms, 800 k-points, spin-polarised): 25 s on 16 vCPUs (AMD EPYC).", "Together these used 42 vCPU-minutes."]}}